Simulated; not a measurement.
{"formula": "CuTi6N4", "space_group": "Cmcm", "property": "plasma frequency and Fermi velocity", "method": {"name": "r²SCAN", "program": "The DFT code and BoltzTraP2 26.3.1", "known_error": "In our tests on 28 metals, its plasma frequencies missed the measured ones by 13% in the median and were mostly too high, most of all in the magnets Fe and FeSn, at 1.7 and 2.6 times the measured."}, "notes": ["BoltzTraP2 interpolated the bands from 1068 irreducible k-points. The sums over the Fermi surface are at 300 K, without spin–orbit coupling. The plasma frequency is Drude's, unscreened. All electrons are taken to have one mean free path λ, which isn't calculated. Correlations that make electrons heavier are left out."], "structure": {"cell": {"a": 3.043, "b": 10.146, "c": 15.778}, "sites": [["Cu", "4c", 0, 0.1592, 0.25], ["Ti", "4a", 0, 0, 0], ["Ti", "4c", 0, 0.8527, 0.25], ["Ti", "8f", 0, 0.2774, 0.0792], ["Ti", "8f", 0, 0.4636, 0.6499], ["N", "8f", 0, 0.0924, 0.6216], ["N", "8f", 0, 0.3624, 0.5398]], "relaxed_in": "r²SCAN", "starting_structure": "a calculated one from the Alexandria database"}, "values": {"plasma_frequency_eV": 2.63, "rms_fermi_velocity_1e5_m_per_s": 2.6, "resistivity_times_mean_free_path_1e-16_ohm_m2": 20.0, "lowest_plasma_frequency_eV": 2.35, "highest_plasma_frequency_eV": 2.98, "resistivity_times_mean_free_path_along_best_axis_1e-16_ohm_m2": 15.8, "resistivity_times_mean_free_path_along_worst_axis_1e-16_ohm_m2": 25.6}, "ground_state": {"method": "r²SCAN", "program": "dft", "energy_above_hull_meV_per_atom": 7, "magnetic_order": "none"}, "notes_on_the_results": {"notes": ["The plasma frequency is 2.98 eV along a, 2.54 along b and 2.35 along c, with a root mean square of 2.63. On their own k-mesh, these sums have 0.43 states per eV and atom at the Fermi level.", "The resistivity times λ is 15.8 × 10⁻¹⁶ Ω m² along a, 20.9 along b and 25.6 along c, with a harmonic mean of 20.0."]}, "run_times": {"this_property": ["r²SCAN single point with band energies, 7 runs (22 atoms, 216 k-points): from 18 s (bands at 72 k-points) to 72 s (bands at 1,068 k-points) on 16 vCPUs (AMD EPYC), summing to 5.0 min.", "BoltzTraP2, band interpolation and Boltzmann transport, 4 runs (22 atoms, 10 bands): from 3 s (72 irreducible k-points) to 10 s (1,068 irreducible k-points) on 4 vCPUs (Intel Xeon), summing to 24 s.", "Together these used 82 vCPU-minutes."]}}